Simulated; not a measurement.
{"material": "amorphous Co₈₄Ta₁₆", "nominal_atomic_percent": {"Co": 84.0, "Ta": 16.0}, "how_its_cells_were_made": "The learned potential PET-OMat-S 1.0 cooled 4 melts of about 100 atoms (starting temperature 1900 to 2000 K) at 15 to 140 K/ps, with its pressure corrected to DFT's, to 45% of their starting temperature, and then to 300 K in a few ps. VASP, in r²SCAN at one k-point, with collinear spin from a ferromagnetic start, then relaxed each glass's atoms and volume at 0 K. So fast a quench leaves more disorder than a real glass has, and the composition may really crystallise or unmix.", "cell": "Number 2 of 4. One cell's values scatter about the glass's.", "atoms_in_the_cell": {"Co": 84, "Ta": 16}, "structure": {"method": "A learned potential's quench, relaxed in r²SCAN by VASP.", "cubic_cell_side_angstrom": 10.619, "positions_angstrom": {"Co": [[4.03, 9.43, 1.43], [0.46, 7.28, 6.11], [6.83, 8.74, 9.0], [4.36, 4.48, 2.42], [9.42, 8.18, 8.17], [1.42, 0.66, 6.82], [8.34, 0.03, 7.98], [7.98, 9.04, 4.15], [6.89, 0.46, 9.68], [9.79, 3.42, 4.88], [5.51, 3.18, 6.8], [3.16, 7.84, 10.62], [5.26, 0.9, 0.96], [1.39, 2.98, 3.78], [4.57, 1.48, 9.32], [3.6, 10.02, 5.86], [1.3, 9.01, 7.41], [5.92, 8.47, 2.84], [10.61, 10.51, 8.68], [7.02, 6.88, 7.49], [5.19, 1.64, 4.91], [7.43, 9.02, 6.61], [0.24, 3.84, 8.44], [3.36, 10.55, 8.05], [7.63, 7.57, 1.25], [8.29, 0.69, 1.14], [0.7, 8.48, 9.86], [5.12, 8.59, 7.23], [9.22, 5.84, 8.28], [1.52, 6.4, 0.45], [3.69, 5.45, 0.36], [2.68, 1.24, 4.86], [1.71, 5.27, 5.38], [8.36, 3.11, 1.24], [8.49, 3.99, 9.53], [10.16, 4.1, 2.6], [8.81, 9.49, 10.12], [9.44, 8.84, 1.69], [2.37, 10.06, 10.06], [6.91, 0.29, 3.08], [4.01, 6.07, 4.24], [0.17, 1.23, 4.8], [1.32, 2.95, 6.25], [9.85, 10.46, 3.25], [9.73, 6.98, 10.47], [4.47, 0.2, 3.23], [4.54, 3.83, 8.89], [1.76, 7.3, 3.97], [2.04, 3.4, 1.16], [3.68, 8.69, 3.86], [0.16, 10.51, 0.48], [9.36, 1.74, 9.81], [1.74, 0.41, 2.92], [3.51, 2.01, 7.07], [2.33, 4.29, 9.61], [6.64, 2.58, 10.35], [10.21, 5.76, 4.34], [7.32, 2.6, 5.21], [7.29, 2.35, 8.07], [1.48, 9.54, 4.81], [8.77, 7.16, 5.81], [10.36, 4.91, 6.54], [6.13, 6.03, 2.68], [5.0, 5.52, 6.6], [7.53, 6.65, 9.76], [3.77, 7.06, 2.17], [5.89, 4.46, 4.49], [8.02, 0.48, 5.32], [5.81, 9.77, 4.96], [8.72, 1.97, 3.35], [10.19, 8.15, 3.96], [8.22, 6.87, 3.4], [8.01, 4.46, 3.49], [3.07, 8.3, 8.49], [5.44, 7.46, 0.53], [6.61, 9.62, 0.92], [8.43, 5.42, 1.31], [2.81, 1.01, 0.95], [3.53, 2.28, 2.81], [10.4, 6.61, 2.13], [2.83, 4.5, 7.39], [4.84, 9.63, 9.74], [6.62, 4.72, 8.47], [4.24, 3.01, 0.5]], "Ta": [[0.12, 1.91, 1.69], [1.24, 6.39, 8.47], [9.9, 9.72, 6.07], [1.5, 8.72, 1.88], [1.9, 5.25, 2.72], [3.58, 3.69, 4.96], [9.64, 2.09, 7.14], [7.81, 4.75, 6.25], [6.14, 7.2, 5.09], [10.57, 4.48, 0.14], [1.49, 1.88, 9.3], [6.17, 2.71, 2.56], [4.75, 6.56, 8.85], [6.15, 4.93, 0.4], [3.12, 7.3, 6.19], [5.83, 0.45, 7.21]]}}, "density": {"method": "The volume that VASP's r²SCAN gave after the learned potential's quench.", "known_error": "Against 31 measured amorphous metals it was 3% high on average, and its root-mean-square error in a change was 9%.", "g_per_cm3": 10.9}}